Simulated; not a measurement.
{"formula": "Ag3SbS4", "space_group": "Pmn2_1", "property": "refractive index and optical absorption", "method": {"name": "r²SCAN by independent particles, moved to HSE06's gap, without excitons, local fields, phonons or spin–orbit coupling", "program": "dft", "known_error": "In our tests on 54 crystals with direct gaps over 1.2 eV, it missed the refractive index measured below the gap by 3% on average, while Abbe numbers were about a quarter too high, and absorption near the edge was often only half the measured."}, "notes": ["The onsets share the error of HSE06's gap. In our tests on 80 compounds of Cu or Ag, HSE06 missed the measured gap by 0.35 eV on average, and was usually too narrow.", "The remaining notes are on the crystal's structure and ground state.", "r²SCAN puts Cu's and Ag's filled d levels too high, so such a compound's gap is typically 0.6 to 1.1 eV too narrow, and can close."], "values": {"refractive_index_at_long_wavelengths": 2.69, "electronic_permittivity": 7.23, "refractive_index_at_589_nm": 2.88, "refractive_index_at_589_nm_by_polarisation": {"along a": 2.8, "along b": 2.92, "along c": 2.93}, "birefringence_at_long_wavelengths": 0.049, "birefringence_at_589_nm": 0.128, "abbe_number": null, "onset_of_direct_absorption_at_1_per_μm_eV": 1.26, "onset_above_band_gap_eV": 0.07, "onset_of_direct_absorption_at_10_per_μm_eV": 2.11, "direct_absorption_at_589_nm_per_μm": 10, "efficiency_of_an_ideal_solar_cell_0.5_μm_thick_by_direct_absorption_percent": 31.2}, "structure": {"cell": {"a": 8.063, "b": 7.106, "c": 6.762}, "sites": [["Ag", "2a", 0, 0.1532, 0], ["Ag", "4b", 0.2424, 0.3209, 0.4792], ["Sb", "2a", 0, 0.8233, 0.4928], ["S", "2a", 0, 0.1339, 0.6206], ["S", "2a", 0, 0.8206, 0.1428], ["S", "4b", 0.2404, 0.6618, 0.6065]], "relaxed_in": "r²SCAN", "starting_structure": "a calculated one from the Open Quantum Materials Database"}, "ground_state": {"method": "r²SCAN", "program": "dft", "energy_above_hull_meV_per_atom": 9, "magnetic_order": "none"}, "notes_on_the_results": {"notes": ["Every transition is moved up by 0.67 eV, which makes the least direct gap 1.19 eV, as in HSE06. That is also its band gap.", "The transition across r²SCAN's least direct gap, at Γ, is allowed: its Kane energy 2|p|²/m is 1.26 eV, as a mean over polarisations (3.8 along a, 0.00 along b and 0.00 along c). Another strong transition lies only 0.11 eV higher, and isn't counted.", "Some polarisation reaches 1 per μm at 1.20 eV, and at 1.32 eV all of them do, a spread of 0.12 eV. By axis, it is first reached at 1.20 eV along a, 1.29 eV along b and 1.32 eV along c.", "Up to 8 eV, the mean ε₂, smoothed, has peaks of 3.6 at 3.4 eV, 7.8 at 4.8 eV and 7.8 at 7.4 eV.", "Light of 589 nm lies above the direct gap, so the index there is the real part of a complex one, which we haven't tested and which can change fast with the wavelength. The mean index doesn't rise from 656 nm to 486, where it is 2.88 and 2.75, so it has no Abbe number.", "Sunlight (AM1.5G) offers 40.4 mA/cm² above the band gap of 1.19 eV, of which a film 500 nm thick on a mirror, with no reflection at its front, absorbs 37.9. With only the radiative loss of a perfect absorber with that gap, a film's efficiency would be 31.2%. That is as uncertain as the absorption near the edge.", "The shift exceeds the gap that it corrects, so the strength of the absorption near the edge is uncertain. Local fields, which are strong in a molecule or a molecular ion, would lower the index most along its bonds, and can halve the birefringence. If p, d or f levels of Sb form a band edge, spin–orbit coupling mixes them, which can shrink the spread between polarisations."]}, "run_times": {"this_property": ["HSE06 single point with band energies (16 atoms, 54 k-points, bands at 1 k-point): 47 s on 16 vCPUs (AMD EPYC).", "r²SCAN single point with independent-particle optics, 2 runs (16 atoms, 96 k-points): 51 s (1 k-point for the optics, 24 empty bands) and 16 min (72 empty bands) on 4 vCPUs (AMD EPYC).", "Together these used 81 vCPU-minutes."]}}